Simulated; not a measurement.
{"formula": "Cu2(CH4N2S)(CN)2", "space_group": "P2_1", "property": "orbital make-up of the electronic states", "method": {"name": "r²SCAN, with Löwdin's projections of the states", "program": "our DFT code", "known_error": "In our tests on 61 crystals, our DFT code and VASP agreed within 0.05 eV on a centre and 1 point on a share nine times in ten, but another choice of orbitals often changes a share by 10 to 60% of itself, and typically moves a centre by 0.1 eV, or by 0.3 for an early metal's d and 0.7 for a metal's p."}, "notes": ["Our DFT code projects the states on free atoms' orbitals, made orthogonal by Löwdin's method, and our own script averages over energy, so counts and shares are approximate.", "A shell's centre is the mean energy of the middle 80% of its filled states, over all its element's atoms, and its marks are the means around their 10% and 90% points. Its count includes its share of the bonds, so a formally empty shell has one too.", "Energies are from the valence-band top, and states are counted down to −12 eV. A shell may have gaps between its marks, so its centre is a mean and needn't be a level. Weight in a distant band can pull a mark far out, and the centre too.", "The shares of the highest filled and the lowest empty state are means over any states that are degenerate with them. Those within 0.3 eV can differ, since a flatter band nearby can outweigh that state.", "The rest of the states lies in shells that aren't named, such as most elements' outer s, or in no orbital, as between the atoms. Most metals' empty p shells aren't projected on, so their neighbours' counts and shares take in part of that weight.", "The remaining notes are on the crystal's structure and ground state.", "r²SCAN puts Cu's and Ag's filled d levels too high, so such a compound's gap is typically 0.6 to 1.1 eV too narrow, and can close."], "caution": "Some of these results are doubtful; see the notes after them.", "structure": {"cell": {"a": 3.67, "b": 12.98, "c": 7.132, "beta": 94.8}, "sites": [["Cu", "2a", 0.2018, 0, 0.1515], ["Cu", "2a", 0.0092, 0.8322, 0.5558], ["C", "2a", -0.0733, 0.6985, 0.6398], ["C", "2a", 0.1103, 0.9679, 0.9], ["C", "2a", 0.5338, 0.2594, 0.7984], ["N", "2a", -0.1293, 0.6188, 0.708], ["N", "2a", 0.0442, 0.9357, 0.7479], ["N", "2a", 0.4013, 0.2685, 0.9642], ["N", "2a", 0.3768, 0.668, 0.2648], ["H", "2a", 0.346, 0.3388, 0.0149], ["H", "2a", 0.2813, 0.6624, 0.3933], ["H", "2a", 0.3703, 0.2073, 0.0495], ["H", "2a", 0.4255, 0.6021, 0.1952], ["S", "2a", 0.5765, 0.3687, 0.6582]], "relaxed_in": "r²SCAN", "starting_structure": "a measured one from the Crystallography Open Database"}, "values": {"filled_shells": {"Cu 3d": {"electrons_per_atom": 9.7, "centre_eV": -1.53, "lower_mark_eV": -4.0, "upper_mark_eV": -0.5}, "C 2p": {"electrons_per_atom": 2.4, "centre_eV": -5.13, "lower_mark_eV": -8.5, "upper_mark_eV": -2.4}, "N 2p": {"electrons_per_atom": 3.9, "centre_eV": -5.89, "lower_mark_eV": -10.3, "upper_mark_eV": -2.3}, "H 1s": {"electrons_per_atom": 0.5, "centre_eV": -9.25, "lower_mark_eV": -11.6, "upper_mark_eV": -6.3}, "S 3p": {"electrons_per_atom": 4.5, "centre_eV": -3.78, "lower_mark_eV": -6.7, "upper_mark_eV": -0.4}}, "shares_within_0.3_eV_of_the_valence_band_top_percent": {"Cu 3d": 59, "S 3p": 21, "C 2p": 6, "N 2p": 6, "the rest": 8}, "shares_within_0.3_eV_of_the_conduction_band_bottom_percent": {"C 2p": 32, "N 2p": 25, "Cu 3d": 5, "H 1s": 5, "S 3p": 1, "the rest": 33}, "shares_of_the_highest_filled_state_percent": {"Cu 3d": 58, "S 3p": 19, "C 2p": 6, "N 2p": 6, "H 1s": 1, "the rest": 10}, "shares_of_the_lowest_empty_state_percent": {"C 2p": 31, "N 2p": 24, "Cu 3d": 5, "H 1s": 5, "S 3p": 1, "the rest": 33}}, "ground_state": {"method": "r²SCAN", "program": "our DFT code", "energy_above_hull_meV_per_atom": 170, "magnetic_order": "none"}, "notes_on_the_results": {"notes": ["What a shell has below the lowest energy that is counted, as in the 2s bands of N, O and F, is left out, so its count can be short. That limit may run through a band here, so the marks and centres of N 2p and H 1s may depend on it.", "The remaining notes are on the crystal's structure and ground state.", "The crystal's relaxation moved far from the starting structure."]}, "run_times": {"this_property": ["Our DFT code, r²SCAN single point with density of states (28 atoms, 84 k-points, 600-point k-mesh for the density of states): 96 s on 16 vCPUs (AMD EPYC)."]}}